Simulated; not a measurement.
{"formula": "Tl2NbBr4Cl2", "space_group": "C2/m", "property": "refractive index and optical absorption", "method": {"name": "r²SCAN+rVV10 by independent particles, moved to HSE06's gap, without excitons, local fields, phonons or spin–orbit coupling", "program": "dft", "known_error": "We have no test on magnets, and in our tests on 54 other crystals with direct gaps over 1.2 eV, it missed the refractive index measured below the gap by 3% on average."}, "notes": ["Spin–orbit coupling, which is left out, may change the gap and this spectrum.", "The onsets share the error of HSE06's gap. In our one test on a magnet of a 4d or 5d metal HSE06's gap was about 2 eV wider than the measured one, and in 44 magnetic insulators of 3d metals it missed by 0.7 eV on average.", "The remaining notes are on the crystal's structure and ground state.", "Without a U, the gap in r²SCAN+rVV10 of a compound with moments on an open d shell can be several times too narrow.", "r²SCAN+rVV10 can choose the wrong magnetic order, or give one to a crystal that really has none."], "caution": "Some of these results are doubtful; see the notes after them.", "values": {"refractive_index_at_long_wavelengths": 2.21, "electronic_permittivity": 4.88, "refractive_index_at_589_nm": 2.24, "refractive_index_at_589_nm_by_polarisation": {"at 7° from c": 2.07, "at 43° from a": 2.3, "at 41° from b": 2.33}, "birefringence_at_long_wavelengths": 0.059, "birefringence_at_589_nm": 0.264, "abbe_number": null, "onset_of_direct_absorption_at_1_per_μm_eV": 1.74, "onset_above_band_gap_eV": 0.16, "onset_of_direct_absorption_at_10_per_μm_eV": 2.88, "direct_absorption_at_589_nm_per_μm": 0.047, "efficiency_of_an_ideal_solar_cell_0.5_μm_thick_by_direct_absorption_percent": 12.3}, "structure": {"cell": {"a": 11.816, "b": 7.431, "c": 5.983, "beta": 94.96}, "sites": [["Tl", "4i", 0.3488, 0, 0.7437], ["Nb", "2a", 0, 0, 0], ["Br", "8j", 0.1061, 0.2516, 0.7961], ["Cl", "4i", 0.1456, 0, 0.2929]], "relaxed_in": "r²SCAN+rVV10", "starting_structure": "a calculated one from the Alexandria database"}, "ground_state": {"method": "r²SCAN+rVV10", "program": "dft", "energy_above_hull_meV_per_atom": 2, "magnetic_order": "antiferromagnetic"}, "notes_on_the_results": {"notes": ["Every transition is moved up by 1.02 eV, which makes the least direct gap 1.68 eV, as in HSE06. The band gap in HSE06 is 1.58 eV, and without phonons nothing is absorbed between the two.", "The transition across r²SCAN+rVV10's least direct gap is forbidden or nearly so: its Kane energy 2|p|²/m is under 0.01 eV. No transition at that point up to 3.0 eV higher has a mean Kane energy of 1 eV.", "Some polarisation reaches 1 per μm at 1.72 eV, and each has done so by 2.29 eV. But they don't all reach it at once until 3.46 eV.", "Up to 9 eV, the mean ε₂, smoothed by 0.1 eV, has peaks of 0.91 at 1.9 eV, 0.63 at 2.9 eV, 4.1 at 4.1 eV and 7.7 at 6.5 eV.", "Light of 589 nm lies above the direct gap, so the index there is the real part of a complex one, which we haven't tested and which can change fast with the wavelength. The mean index rises by 0.0996 from 656 to 486 nm, for an Abbe number of 12.5, which doesn't count, since the crystal absorbs at or near those wavelengths.", "Sunlight (AM1.5G) offers 26.1 mA/cm² above the band gap of 1.58 eV, of which a film 500 nm thick on a mirror, with no reflection at its front, absorbs 10.6 by direct transitions. With only the radiative loss of a perfect absorber with that gap, a film's efficiency would be 12.3%. That is as uncertain as the absorption near the edge.", "The shift exceeds the gap that it corrects, so the strength of the absorption near the edge is uncertain. Where that absorption is strong, the index is uncertain too, even at long wavelengths. In a magnet one shift for all transitions is crude, and those within an ion's own shell, which colour many such crystals, are missing. With Tl, spin–orbit coupling could lower the edge by anything from almost nothing to about 1.2 eV, and no value from this spectrum is corrected for that. If p, d or f levels of Tl form a band edge, spin–orbit coupling mixes them, which can brighten a weak or forbidden transition, though not one that parity forbids, and can shrink the spread between polarisations.", "The remaining notes are on the crystal's structure and ground state.", "The crystal's strongest bonds, judged by their lengths, formed layers before its relaxation, and now form a three-dimensional network."]}, "run_times": {"this_property": ["HSE06 single point with band energies (18 atoms, 18 k-points, bands at 8 k-points, spin-polarised): 60 s on 32 vCPUs (Intel Xeon).", "r²SCAN+rVV10 single point with independent-particle optics (18 atoms, 120 k-points, 60-point k-mesh for the optics, 184 bands, k·p interpolation between the k-points, spin-polarised): 89 s on 16 vCPUs (AMD EPYC).", "r²SCAN+rVV10 single point with independent-particle optics (18 atoms, 120 k-points, 1 k-point for the optics, 39 empty bands, spin-polarised): 68 s on 16 vCPUs (AMD EPYC).", "Together these used 74 vCPU-minutes."]}}